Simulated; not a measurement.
{"formula": "Li2SrMnCl6", "space_group": "R3", "property": "band gap", "method": {"name": "HSE06, without phonons or spin–orbit coupling", "program": "dft"}, "notes": ["The least direct gap is taken within one spin.", "HSE06's band edges were sought on its k-mesh, at points where the ground state's bands lie at or near their edges, and where its own levels pointed to a narrower gap. So a place that symmetry doesn't fix is usually taken from those bands, and is only rough.", "Excitations within a partly filled d shell can absorb light far below this gap.", "Coordinates of k are in the reciprocal axes of the conventional cell.", "The remaining notes are on the crystal's structure and ground state.", "r²SCAN+U can choose the wrong magnetic order, or give one to a crystal that really has none."], "caution": "The crystal's structure or ground state is in some doubt; see the notes after the results.", "values": {"band_gap_eV": 5.83, "gap_type": "between opposite spins", "valence_top_at": "near k = (0, 0, 0.84)", "conduction_bottom_at": "near k = (0.52, −0.43, 0.27)", "least_direct_gap_eV": 5.95, "least_direct_gap_at": "Γ", "sizes_of_the_largest_moments_within_atomic_spheres_μB": {"Mn": 4.52}}, "structure": {"cell": {"a": 6.629, "c": 18.12}, "sites": [["Li", "3a", 0, 0, 0], ["Li", "3a", 0, 0, 0.4931], ["Sr", "3a", 0, 0, 0.2026], ["Mn", "3a", 0, 0, 0.6931], ["Cl", "9b", 0.0037, 0.3393, 0.7606], ["Cl", "9b", 0.0161, 0.6184, 0.2673]], "relaxed_in": "r²SCAN+U (U = 1.7 eV on Mn)", "starting_structure": "a calculated one from the Alexandria database"}, "ground_state": {"method": "r²SCAN+U", "program": "dft", "energy_above_hull_meV_per_atom": 45, "band_gap_eV": 4.94, "magnetic_order": "ferromagnetic", "kind_of_order_is_decided_in_this_method": false}, "notes_on_the_results": {"notes": ["The valence top is in the majority spin, and the conduction bottom in the other.", "The remaining notes are on the crystal's structure and ground state.", "The magnetic order is undecided, since the lowest states are too close to rank with confidence.", "The gap depends on the order: in r²SCAN+U and on the same k-points, another state, with opposed spins and no net moment, has a gap that is 0.06 eV wider."], "on_the_method": {"known_error": "We have no test on such salts of divalent manganese, and in our tests on ten ionic halides without moments, to which it gave 4 to 6 eV, HSE06 was 1.1 to 2.6 eV narrower than the measured band gap."}}, "run_times": {"this_property": ["HSE06 single point with band energies (10 atoms, 25 k-points, bands at 5 k-points, spin-polarised): 51 s on 16 vCPUs (Intel Xeon)."]}}